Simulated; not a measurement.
{"title": "A matched pair for the selective deposition of Mo: MoO₂Br₂, with SiMe₃(NMe₂) as the inhibitor, on Mo(110) and on Si₃N₄", "precursor": "MoO₂Br₂ [dibromodioxomolybdenum]", "inhibitor": "SiMe₃(NMe₂) [(dimethylamino)trimethylsilane]", "co-reactant": "H₂ [hydrogen]", "series": ["Selective deposition: each precursor, after SiMe₃(NMe₂) [(dimethylamino)trimethylsilane], on two surfaces. The first is bare Mo(110), and the second is amorphous Si₃N₄ with 4.3 NH₂ and 4.3 NH per nm²", "Selective deposition: MoO₂Br₂ [dibromodioxomolybdenum], after each inhibitor, on two surfaces. The first is bare Mo(110), and the second is amorphous Si₃N₄ with 4.3 NH₂ and 4.3 NH per nm²"], "method": "Plane-wave PAW DFT, on periodic slabs. Learned potentials quenched any glass and proposed the poses and paths, and r²SCAN+rVV10 refined the lowest, so it gives the structures, bond lengths and charges. The other functionals' energies are single points on those structures, with hybrids only where the slab has a gap. A lower pose or path may exist, and only a few sorts of first reaction were searched. On a layer those were up to three sorts at what is left of the surface, and one attack on the inhibitor.", "known_errors": "Such calculations failed our test of whether they predict a measured selectivity. A kinetic rule, which we fixed beforehand, turned their energies into a call of growth on one surface, on the other, or with no selectivity. It was right for 22 of 50 published cases (44%), where always saying “no selectivity” is right for 25. Of the 25 selective cases it got 6 and had 3 backwards, and it called 9 of the other 25 selective. Where all the functionals agreed it was right for 19 of 38. On 24 further cases it got 11, as does that same guess. This tests the slabs, the energies and that rule together, and says nothing of any one energy's accuracy. The simpler comparisons of rates that are given here weren't tested themselves, and neither they nor the methods' agreement should be read as a forecast of whether or where a film grows. Each surface is one small, ideal patch, which is taken to stay as it is. A rate is that of the most reactive site that was found, however scarce, so a face with few such sites can seem as reactive as one with many. Steps, grain boundaries, dirt, later reactions, the precursor's decomposition in the gas and the growth of nuclei are left out, so a ratio of first steps' rates isn't a film's selectivity. This method's transition states missed our check against measurements: r²SCAN+rVV10 put 18 of 19, mostly of small molecules on silicon and metals, lower against the gas than experiments do, and was off by 0.38 eV on average (76% of their mean size, or 3.7 decades in a rate at 250 °C), and rev-vdW-DF2 by 0.30 eV (59%). A second check judged r²SCAN+rVV10's mean errors by pass marks that we fixed beforehand. Its measurements are mostly of small molecules, and its desorptions mostly of weakly bound ones, near 200 K. The 55 free-energy barriers to desorption from metals were 22% off, mostly too high, which passes, but is no better than guessing one value for all (rev-vdW-DF2 was 30% off, mostly too low, and misses). Without Au and Ag r²SCAN+rVV10's error is 32%, which would miss. The 31 on bare oxides and graphite were 18% off, which passes (rev-vdW-DF2 was 29% off, and misses). The 20 prefactors of desorption were 1.5 decades off, mostly too high, which only just passes, but is no better than guessing one value for all. The 16 free-energy barriers to a first reaction on metals were 26% off, mostly too low, which misses (rev-vdW-DF2 was 26% off, mostly too low, and misses). The 14 free-energy barriers to a layer's decomposition on metals were 51% off, mostly too high, which misses, and is no better than guessing one value for all (rev-vdW-DF2 was 50% off, and misses). The worst was four times too high, in a perfect layer that left its fragments no free site, and 3 more layers gave no value. The 10 chances that a precursor reacts at a collision were 4.2 decades off, too high in 8, which misses, and is no better than guessing one value for all (rev-vdW-DF2 was 4.0 decades off, too high in 8, and misses). About half of those references are our estimates from the dose that saturates a face, whereas the calculation is for its best site. The 12 chances that H₂ or CH₄ reacts at a collision with a metal were 1.6 decades off, too high in 12, which passes (rev-vdW-DF2 was 1.0 decades off, too high in 10, and passes). The 43 full layers' densities were 27% off, which misses. On metals the outcome was right for 42 of 43 molecules that react on heating, and 18 of 27 that leave whole, which misses. Another 5 of its slowest cases hadn't ended. No rate was checked for a precursor of Mo, Ru or Hf, on a native oxide, or for any precursor on a layer. The Si₃N₄ slab isn't in its lowest form. The values here count from the slab as it was prepared, unless they say otherwise.", "definitions": "Energies are electronic ones, in eV, with no zero-point term. A binding energy, a top and a reaction energy count from the surface and the molecule apart, and are negative where they lie lower. A reaction's top is its highest saddle, or what stands in for one, and its products may lie higher still. Its barrier is that top above the whole molecule's bound state, as it's given. No barrier was searched between that state and the gas or a path's start, so the desorption barrier is taken as the binding's size. A reaction's values are those of the site where its path was followed, and its product may lie lower at another. A table of the fastest reaction's rates takes each method's own fastest at each temperature. But on a layer each reaction's way in from the gas was followed too, and gives the top where it's the harder step. A layer's loss counts from the intact layer, with any co-reactant apart. It's that of one of the better-held molecules, so a weaker one may go sooner, and the last ones later. A method that has no value for it is given r²SCAN+rVV10's in the fates. Those and the uptakes are a freshly dosed layer's, before any co-reactant. A star marks what is bound to the surface, and ·H a molecule or ligand that has taken up a hydrogen.", "rates": {"about": "Rates are by transition-state theory, from each named method's energies on r²SCAN+rVV10's structures, with a value for each temperature. The spread is the range of the methods' logarithms. rev-vdW-DF2 and optB88-vdW are close kin, so their agreement shows little. Gases are ideal, with their translation, rigid rotation, symmetry number and spin. Calculated vibrations are r²SCAN+rVV10's harmonic ones, of the whole molecule and of the surface's light atoms that it engages. A small imaginary one counts as real, and any under 50 cm⁻¹ is raised to that. Vibrations from the clean face are r²SCAN+rVV10's harmonic ones for the same sort of state without the inhibitor, so they leave out any entropy that crowding takes. Estimated vibrations come from a rule of ours, which turns a gas's rigid motions into soft vibrations and is fitted to calculated ones, so their prefactors are only typical ones. On 919 calculated states, most of them outside that fit, it misses the free energy's thermal part by 12% on average (about 13-fold in a rate at 280 °C), and by far more with bulky ligands, so it's shifted to match a like calculated state where there is one. Every site is taken to cover 0.2 nm², to match the calculated one, to ignore its neighbours and to trap each molecule that strikes it while it's empty. Desorption follows from that by detailed balance. “At once” marks a constant over kT/h, about 10¹³ s⁻¹, where this theory fails and no spread is given. A reaction's rate is how fast an unreacted site is converted for good, if that were its only reaction. A product can fall back until its by-product leaves, or until a further step uses it up, which is assumed to take a second. Only the time that a site spends unreacted is counted, so a rate can exceed that step's. A reaction with no barrier, whose product lies below the bound molecule, is taken straight from the gas, with no wait as that molecule, so its rate is an upper limit. A layer's group that leaves as a molecule counts as lost only once it's in the gas. An H atom that splits off an arriving molecule on a metal is assumed not to return. The rate includes the wait for a molecule, so it can't exceed the collisions, and methods that all reach that limit may still differ on the barrier. Tunnelling, other conformers and a weakly bound molecule's free gliding are left out, so the spread isn't the whole error. These are single steps on an ideal face, and not rates of growth.", "celsius": [250, 400, 550], "pressures_Pa": {"precursor": 10, "inhibitor": 100, "co-reactant": 100}}, "surfaces": {"Mo(110)": {"is": "bare Mo(110)", "work_function_eV": {"r²SCAN+rVV10": 4.74}}, "Si₃N₄": {"is": "amorphous Si₃N₄ with 4.3 NH₂ and 4.3 NH per nm²", "note": "This is one patch of 1.2 nm² of one glass, whose sites differ from each other and from other patches'. Its top has tetrahedra that share an edge, which may be unusually reactive.", "slab's_band_edges_from_the_vacuum_eV": {"r²SCAN+rVV10": {"highest_filled": -4.53, "lowest_empty": -0.76}, "HSE06-D3(BJ)": {"highest_filled": -5.15, "lowest_empty": -0.75}}}}, "precursor_on_the_clean_surfaces": {"Mo(110)": {"cell": "1.12 nm², 64 atoms before the gas, 3×3 k-points and 540 eV", "doubts": ["Some of these results are doubtful; see the notes after them."], "whole_molecule": {"held_by": "4 bonds between its Mo and the face's Mo, 5 bonds between its O and the face's Mo and 5 bonds between its Br and the face's Mo", "shortest_distances_Å": {"its Mo to the face's Mo": 2.29, "its O to the face's Mo": 2.05, "its Br to the face's Mo": 2.72}, "its_most_stretched_bond": "Mo–O, by 23%", "bader_charge_of_the_bound_molecule_e": -2.35, "binding_energy_eV": {"r²SCAN+rVV10": -5.66, "rev-vdW-DF2": -5.09, "optB88-vdW": -5.04, "spread": "0.62 eV (11%)"}, "vibrations": "calculated", "desorption": {"log10_prefactor_per_second_at_400_C": 18.0, "log10_rate_constant_per_second": {"r²SCAN+rVV10": [-35.5, -23.5, -16.0], "rev-vdW-DF2": [-30.0, -19.3, -12.5], "optB88-vdW": [-29.5, -18.9, -12.2], "spread": [6.0, 4.6, 3.8]}}}, "fastest_reaction_by_r²SCAN+rVV10_at_400_C": {"equation": "MoO₂Br₂ → MoBr* + O* + O* + Br*, in which further bonds part too", "doubts": ["Some of these results are doubtful; see the notes after them."], "sort": "scission of its Mo–Br bond", "bader_charge_of_the_gas's_atoms_at_its_end_e": -2.98, "reaction_energy_eV": {"r²SCAN+rVV10": -6.62, "rev-vdW-DF2": -5.99, "optB88-vdW": -5.91, "spread": "0.71 eV (11%)"}, "vibrations": "calculated", "notes_on_the_results": {"doubts": ["No barrier was found on the path to its product, so its rate is an upper limit.", "Bonds other than its own changed too, and the energies include that.", "Its reaction energy is that of a lower form of the product, to which no way was calculated."]}}, "log10_rate_of_the_fastest_reaction_per_site_per_second": {"r²SCAN+rVV10": [4.1, 4.1, 4.0], "rev-vdW-DF2": [4.1, 4.1, 4.0], "optB88-vdW": [4.1, 4.1, 4.0], "spread": [0.0, 0.0, 0.0]}, "other_reactions": [{"equation": "MoO₂Br₂ → MoOBr₂* + O*", "doubts": ["Some of these results are doubtful; see the notes after them."], "r²SCAN+rVV10": {"top_eV": -5.58, "reaction_energy_eV": -6.07}, "notes_on_the_results": {"doubts": ["At 400 °C its product mostly falls back.", "Its saddle is DFT's version of a proposed path's top, and wasn't joined to the reactants and the product, so a higher one may lie on the way."]}}], "notes_on_the_results": {"doubts": ["The bound molecule has a bond far longer than in the gas (Mo–O, by 23%), so it's only loosely called whole."]}}, "Si₃N₄": {"cell": "1.16 nm², 105 atoms before the gas, 1×1 k-points and 540 eV", "whole_molecule": {"held_by": "1 bond between its Mo and the face's N and 2 hydrogen bonds between its O and the face's H", "shortest_distances_Å": {"its Mo to the face's N": 2.26, "its O to the face's H": 2.25}, "its_most_stretched_bond": "Mo–Br, by 6%", "bader_charge_of_the_bound_molecule_e": -0.24, "binding_energy_eV": {"r²SCAN+rVV10": -1.52, "rev-vdW-DF2": -1.35, "optB88-vdW": -1.52, "HSE06-D3(BJ)": -1.79, "spread": "0.44 eV (29%)"}, "vibrations": "calculated", "desorption": {"log10_prefactor_per_second_at_400_C": 17.8, "log10_rate_constant_per_second": {"r²SCAN+rVV10": [4.6, 7.6, 9.4], "rev-vdW-DF2": [6.3, 8.9, 10.5], "optB88-vdW": [4.6, 7.5, 9.4], "HSE06-D3(BJ)": [2.0, 5.5, 7.7], "spread": [4.3, 3.4, 2.8]}}}, "fastest_reaction_by_r²SCAN+rVV10_at_400_C": {"equation": "N–H* + MoO₂Br₂ → N–MoO₂Br* + HBr (one of its paths)", "sort": "exchange of its Br with the face's N–H", "lengths_at_its_top_Å": {"N–H, parting": 2.17, "Mo–Br, parting": 4.52, "Mo–N, forming": 2.0}, "barrier_eV": {"r²SCAN+rVV10": 0.7, "rev-vdW-DF2": 0.6, "optB88-vdW": 0.62, "HSE06-D3(BJ)": 0.6, "spread": "0.10 eV (14%)"}, "top_eV": {"r²SCAN+rVV10": -0.82, "rev-vdW-DF2": -0.74, "optB88-vdW": -0.9, "HSE06-D3(BJ)": -1.19, "ωB97M-V": -0.96, "spread": "0.45 eV (55%)"}, "reaction_energy_with_the_by_product_in_the_gas_eV": {"r²SCAN+rVV10": -0.35, "rev-vdW-DF2": -0.3, "optB88-vdW": -0.39, "HSE06-D3(BJ)": -0.64, "ωB97M-V": -0.5, "spread": "0.34 eV (97%)"}, "desorption_barrier_of_the_by_product_eV": {"r²SCAN+rVV10": 1.13, "rev-vdW-DF2": 1.03, "optB88-vdW": 1.08, "HSE06-D3(BJ)": 1.24, "ωB97M-V": 1.05, "spread": "0.21 eV (19%)"}, "vibrations": "calculated", "log10_prefactor_per_second_at_400_C": 13.8, "notes_on_the_results": {"doubts": ["Bonds other than its own changed too, and the energies include that.", "At its path's end the HBr has given its proton to another atom, so its desorption energy includes its forming again."]}}, "log10_rate_of_the_fastest_reaction_per_site_per_second": {"r²SCAN+rVV10": [4.1, 4.0, 3.8], "rev-vdW-DF2": [4.1, 4.0, 3.7], "optB88-vdW": [4.1, 4.1, 3.9], "HSE06-D3(BJ)": [4.1, 4.1, 4.0], "spread": [0.0, 0.1, 0.3]}, "other_reactions": [{"equation": "N–H* + MoO₂Br₂ → N–MoOBr₂(OH)*", "no_result": "DFT followed it, but its top, its product or its rate was unsound, so its values are left out. As calculated it wasn't clearly faster than those that are given, though it might be."}, {"equation": "N–H* + MoO₂Br₂ → N–MoO₂Br* + HBr (one of its paths)", "r²SCAN+rVV10": {"reaction_energy_with_the_by_product_in_the_gas_eV": -0.06, "the_same_with_the_product_settled_to_a_lower_form_which_the_rates_do_not_use_eV": -0.19}, "notes_on_the_results": {"doubts": ["At its path's end the HBr has given its proton to another atom, so its desorption energy includes its forming again."]}}, {"equation": "MoO₂Br₂ → MoO₂Br₂*, with new covalent bonds", "doubts": ["Some of these results are doubtful; see the notes after them."], "r²SCAN+rVV10": {"top_eV": -0.27, "reaction_energy_eV": -1.52}, "notes_on_the_results": {"doubts": ["At 400 °C its product mostly falls back.", "Its reaction energy is that of a lower form of the product, to which no way was calculated."]}}]}}, "inhibitor_on_the_clean_surfaces": {"Mo(110)": {"cell": "1.12 nm², 64 atoms before the gas, 3×3 k-points and 510 eV", "whole_molecule": {"held_by": "1 bond between its N and the face's Mo", "shortest_distances_Å": {"its N to the face's Mo": 2.45}, "its_most_stretched_bond": "Si–N, by 5%", "bader_charge_of_the_bound_molecule_e": -0.12, "binding_energy_eV": {"r²SCAN+rVV10": -1.33, "rev-vdW-DF2": -1.1, "optB88-vdW": -1.15, "spread": "0.23 eV (17%)"}, "vibrations": "calculated", "desorption": {"log10_prefactor_per_second_at_400_C": 18.3, "log10_rate_constant_per_second": {"r²SCAN+rVV10": [6.1, 8.9, 10.6], "rev-vdW-DF2": [8.4, 10.6, 12.0], "optB88-vdW": [7.9, 10.3, 11.7], "spread": [2.3, 1.7, 1.4]}}}, "fastest_reaction_by_r²SCAN+rVV10_at_400_C": {"equation": "SiMe₃(NMe₂) → C₅H₁₄NSi* + H*, by C–H scission", "doubts": ["Some of these results are doubtful; see the notes after them."], "sort": "scission of one of its C–H bonds", "lengths_at_its_top_Å": {"C–H, parting": 1.43}, "bader_charge_of_the_gas's_atoms_at_its_end_e": -1.11, "barrier_eV": {"r²SCAN+rVV10": 0.41, "rev-vdW-DF2": 0.4, "optB88-vdW": 0.48, "spread": "0.08 eV (20%)"}, "top_eV": {"r²SCAN+rVV10": -0.92, "rev-vdW-DF2": -0.7, "optB88-vdW": -0.67, "spread": "0.25 eV (27%)"}, "reaction_energy_eV": {"r²SCAN+rVV10": -2.35, "rev-vdW-DF2": -2.03, "optB88-vdW": -1.97, "spread": "0.38 eV (16%)"}, "vibrations": "calculated", "log10_prefactor_per_second_at_400_C": 12.0, "notes_on_the_results": {"doubts": ["By r²SCAN+rVV10 at 400 °C its H could return within a second, so its rate holds only if that H is carried off.", "Its reaction energy is that of a lower form of the product, to which no way was calculated."]}}, "log10_rate_of_the_fastest_reaction_per_site_per_second": {"r²SCAN+rVV10": [5.3, 5.2, 4.7], "rev-vdW-DF2": [5.3, 4.4, 3.5], "optB88-vdW": [5.2, 4.2, 3.3], "spread": [0.1, 1.0, 1.4]}, "other_reactions": [{"equation": "SiMe₃(NMe₂) → SiC₄H₁₂N* + CH₃*", "doubts": ["Some of these results are doubtful; see the notes after them."], "r²SCAN+rVV10": {"top_eV": -0.85, "reaction_energy_eV": -2.36}, "notes_on_the_results": {"doubts": ["At 400 °C its product mostly falls back.", "Its reaction energy is that of a lower form of the product, to which no way was calculated."]}}, {"equation": "SiMe₃(NMe₂) → SiMe₃* + NMe₂*", "doubts": ["Some of these results are doubtful; see the notes after them."], "r²SCAN+rVV10": {"reaction_energy_eV": -2.42}, "notes_on_the_results": {"doubts": ["No path was found.", "On its path the molecule comes near its periodic image, so the values include that contact."]}}]}, "Si₃N₄": {"cell": "1.16 nm², 105 atoms before the gas, 1×1 k-points and 510 eV", "whole_molecule": {"held_by": "1 hydrogen bond between its N and the face's H", "shortest_distances_Å": {"its N to the face's H": 2.12}, "bader_charge_of_the_bound_molecule_e": 0.01, "binding_energy_eV": {"r²SCAN+rVV10": -0.71, "rev-vdW-DF2": -0.63, "optB88-vdW": -0.85, "HSE06-D3(BJ)": -0.76, "ωB97M-V": -0.79, "spread": "0.22 eV (31%)"}, "vibrations": "calculated", "desorption": {"log10_rate_constant_per_second": {"r²SCAN+rVV10": [12.0, "at once", "at once"], "rev-vdW-DF2": [12.8, "at once", "at once"], "optB88-vdW": [10.7, 12.2, 13.1], "HSE06-D3(BJ)": [11.5, 12.9, "at once"], "ωB97M-V": [11.3, 12.7, "at once"], "spread": [2.1, null, null]}}}, "fastest_reaction_by_r²SCAN+rVV10_at_400_C": {"equation": "N–H* + SiMe₃(NMe₂) → N–SiMe₃* + HNMe₂", "sort": "exchange of its NMe₂ with the face's N–H", "lengths_at_its_top_Å": {"N–H, parting": 1.58, "H–N, forming": 1.1, "Si–N, forming": 2.41}, "barrier_eV": {"r²SCAN+rVV10": 1.38, "rev-vdW-DF2": 1.32, "optB88-vdW": 1.37, "HSE06-D3(BJ)": 1.37, "ωB97M-V": 1.45, "spread": "0.13 eV (9%)"}, "top_eV": {"r²SCAN+rVV10": 0.67, "rev-vdW-DF2": 0.69, "optB88-vdW": 0.52, "HSE06-D3(BJ)": 0.61, "ωB97M-V": 0.66, "spread": "0.17 eV (25%)"}, "reaction_energy_with_the_by_product_in_the_gas_eV": {"r²SCAN+rVV10": -0.42, "rev-vdW-DF2": -0.34, "optB88-vdW": -0.43, "HSE06-D3(BJ)": -0.54, "ωB97M-V": -0.44, "spread": "0.20 eV (48%)"}, "desorption_barrier_of_the_by_product_eV": {"r²SCAN+rVV10": 0.5, "rev-vdW-DF2": 0.45, "optB88-vdW": 0.59, "HSE06-D3(BJ)": 0.53, "ωB97M-V": 0.55, "spread": "0.14 eV (28%)"}, "vibrations": "calculated", "log10_prefactor_per_second_at_400_C": 11.4}, "log10_rate_of_the_fastest_reaction_per_site_per_second": {"r²SCAN+rVV10": [-8.2, -6.6, -5.6], "rev-vdW-DF2": [-8.4, -6.8, -5.7], "optB88-vdW": [-6.8, -5.5, -4.7], "HSE06-D3(BJ)": [-7.7, -6.2, -5.3], "ωB97M-V": [-8.1, -6.6, -5.6], "spread": [1.6, 1.3, 1.0]}}}, "inhibitor_layers": {"Mo(110)": {"form": "a layer of SiC₅H₁₄N from SiMe₃(NMe₂), held by C–Mo and N–Mo bonds (SiMe₃(NMe₂) → SiC₅H₁₄N* + ½ H₂)", "molecules_in_the_cell": 3, "molecules_per_nm2": 2.0, "height_Å": 5.5, "bonds_to_the_face": {"C–Mo": {"for_each_molecule": 2.3, "mean_Å": 2.36}, "N–Mo": {"for_each_molecule": 1.0, "mean_Å": 2.44}}, "share_of_the_face_hidden_from_above": 0.82, "widest_opening_from_above_Å": 1.9, "widest_opening_with_one_missing_Å": 7.2, "energy_of_adding_the_first_eV": {"r²SCAN+rVV10": -1.64, "rev-vdW-DF2": -1.46, "optB88-vdW": -1.42, "spread": "0.22 eV (13%)"}, "loss_by_heat": {"equation": "C₅H₁₄NSi* → CH₂* + C₄H₁₂NSi*", "doubts": ["Only the scission of one of each molecule's Si–C bonds was searched. Its other bonds may part far sooner.", "Some of these results are doubtful; see the notes after them."], "top_eV": {"r²SCAN+rVV10": 0.28, "rev-vdW-DF2": 0.26, "optB88-vdW": 0.36, "spread": "0.10 eV (36%)"}, "reaction_energy_eV": {"r²SCAN+rVV10": -0.34, "rev-vdW-DF2": -0.27, "optB88-vdW": -0.13, "spread": "0.21 eV (62%)"}, "vibrations": "calculated and estimated", "log10_rate_of_crossing_its_top_per_molecule_per_second": {"r²SCAN+rVV10": [10.1, 10.6, 11.0], "rev-vdW-DF2": [10.3, 10.8, 11.1], "optB88-vdW": [9.4, 10.1, 10.5], "spread": [0.9, 0.7, 0.6]}, "notes_on_the_results": {"doubts": ["By r²SCAN+rVV10 at 400 °C its product mostly falls back, so its rate of crossing is an upper limit on its decomposing by this path.", "In C₅H₁₄NSi* → CH₂* + C₄H₁₂NSi* nothing was followed to the gas. Its products lie where the path ended, which may be far above their lowest places. So the molecule may decompose nearly as fast as it crosses that top."]}}, "loss_by_H₂": {"equation": "C₅H₁₄NSi* + H₂ → SiMe₃(NMe₂) + H*", "doubts": ["Some of these results are doubtful; see the notes after them."], "reaction_energy_with_the_by_product_in_the_gas_eV": {"r²SCAN+rVV10": 0.46, "rev-vdW-DF2": 0.46, "optB88-vdW": 0.58, "spread": "0.12 eV (26%)"}, "vibrations": "calculated", "notes_on_the_results": {"doubts": ["Its path passes through a minimum at -1.47 eV in r²SCAN+rVV10, and its rate includes the wait there, with another state's vibrations standing in for that minimum's.", "This is of H₂'s binding. The bound molecule has a bond far longer than in the gas (H–H, by 25%), so it's only loosely called whole.", "The layer is crowded, in that its weakest molecule gains 0.4 eV less than a lone one in r²SCAN+rVV10. Any one molecule's loss can relieve that, so a fast loss may only thin the layer."]}}}, "Si₃N₄": {"no_layer": "No layer was built, since by r²SCAN+rVV10 the whole molecule leaves within a second even at 100 °C, and no reaction that was found would leave a lasting product within an hour at 1 kPa and up to 400 °C."}}, "precursor_on_a_full_layer": {"Mo(110)": {"note": "These take the layer as given, though r²SCAN+rVV10 doesn't show it to stay at 250 or 400 or 550 °C.", "cell": "1.54 nm², with 151 atoms in the slab and its layer, 2×2 k-points and a cutoff of 540 eV", "doubts": ["Some of these results are doubtful; see the notes after them."], "not_searched": ["No further reaction was searched, since in the learned potential the precursor reacts freely with the face itself."], "whole_molecule": {"held_by": "bonding of its Mo to the face's Mo, bonding of its O to the face's Mo and bonding of its Br to the face's Mo", "shortest_distances_Å": {"its O to the face's Mo": 2.02, "its Mo to the face's Mo": 2.36}, "height_of_its_Mo_above_the_undisturbed_layer's_highest_heavy_atom_Å": -2.8, "bader_charge_of_the_bound_molecule_e": -2.35, "binding_energy_eV": {"r²SCAN+rVV10": -4.95, "rev-vdW-DF2": -4.4, "optB88-vdW": -4.51, "spread": "0.55 eV (11%)"}, "vibrations": "estimated", "desorption": {"log10_prefactor_per_second_at_400_C": 18.2, "log10_rate_constant_per_second": {"r²SCAN+rVV10": [-28.4, -18.0, -11.4], "rev-vdW-DF2": [-23.0, -13.8, -8.0], "optB88-vdW": [-24.1, -14.7, -8.7], "spread": [5.4, 4.2, 3.4]}}}, "fastest_reaction_by_r²SCAN+rVV10_at_400_C": {"equation": "MoO₂Br₂ → MoO₂Br* + Br*", "doubts": ["Some of these results are doubtful; see the notes after them."], "sort": "scission of its Mo–Br bond", "lengths_at_its_top_Å": {"Mo–Br, parting": 2.7}, "barrier_eV": {"r²SCAN+rVV10": 0.59, "rev-vdW-DF2": 0.66, "optB88-vdW": 0.68, "spread": "0.09 eV (15%)"}, "top_eV": {"r²SCAN+rVV10": -4.37, "rev-vdW-DF2": -3.74, "optB88-vdW": -3.83, "spread": "0.63 eV (14%)"}, "reaction_energy_eV": {"r²SCAN+rVV10": -5.08, "rev-vdW-DF2": -4.47, "optB88-vdW": -4.49, "spread": "0.61 eV (12%)"}, "vibrations": "from the clean face and estimated", "log10_prefactor_per_second_at_400_C": 13.2, "notes_on_the_results": {"doubts": ["By r²SCAN+rVV10 at 400 °C its product mostly falls back, so its rate rests on the assumed further step, and would be higher if that is quicker.", "The search moved inhibitors by up to 2.4 Å across the face, and the energies include that. No barrier to those moves was calculated, so the layer may block more than this shows.", "Other bonds changed too, or an inhibitor was pushed up, and the energies include that."]}}, "log10_rate_of_the_fastest_reaction_per_site_per_second": {"r²SCAN+rVV10": [1.2, 0.9, 0.8], "rev-vdW-DF2": [0.7, 0.5, 0.4], "optB88-vdW": [-0.2, -0.1, -0.1], "spread": [1.4, 1.0, 0.9]}, "notes_on_the_results": {"doubts": ["The search moved inhibitors by up to 2.6 Å across the face, and the energies include that. No barrier to those moves was calculated, so the layer may block more than this shows."]}}}, "precursor_on_a_layer_with_one_molecule_missing": {"Mo(110)": {"note": "These take the layer as given, though r²SCAN+rVV10 doesn't show it to stay at 250 or 400 or 550 °C.", "cell": "1.54 nm², with 130 atoms in the slab and its layer, 2×2 k-points and a cutoff of 540 eV", "not_searched": ["No further reaction was searched, since in the learned potential the precursor reacts freely with the face itself."], "whole_molecule": {"held_by": "bonding of its Mo to the face's Mo, bonding of its O to the face's Mo and bonding of its Br to the face's Mo", "shortest_distances_Å": {"its O to the face's Mo": 2.04, "its Mo to the face's Mo": 2.3}, "height_of_its_Mo_above_the_undisturbed_layer's_highest_heavy_atom_Å": -2.9, "bader_charge_of_the_bound_molecule_e": -2.47, "binding_energy_eV": {"r²SCAN+rVV10": -5.87, "rev-vdW-DF2": -5.32, "optB88-vdW": -5.35, "spread": "0.55 eV (9%)"}, "vibrations": "estimated", "desorption": {"log10_prefactor_per_second_at_400_C": 18.2, "log10_rate_constant_per_second": {"r²SCAN+rVV10": [-37.3, -24.9, -17.0], "rev-vdW-DF2": [-31.9, -20.7, -13.6], "optB88-vdW": [-32.3, -21.0, -13.9], "spread": [5.4, 4.2, 3.4]}}}, "fastest_reaction_by_r²SCAN+rVV10_at_400_C": {"equation": "MoO₂Br₂ → MoO₂Br* + Br*", "doubts": ["Some of these results are doubtful; see the notes after them."], "sort": "scission of its Mo–Br bond", "reaction_energy_eV": {"r²SCAN+rVV10": -5.96, "rev-vdW-DF2": -5.35, "optB88-vdW": -5.39, "spread": "0.61 eV (10%)"}, "vibrations": "from the clean face and estimated", "notes_on_the_results": {"doubts": ["No barrier was found on the path to its product, so its rate is an upper limit.", "That nothing hinders its way from the gas is the learned potential's finding alone.", "Other bonds changed too, or an inhibitor was pushed up, and the energies include that."]}}, "log10_rate_of_the_fastest_reaction_per_site_per_second": {"r²SCAN+rVV10": [4.1, 4.1, 4.0], "rev-vdW-DF2": [4.1, 4.1, 4.0], "optB88-vdW": [4.1, 4.1, 4.0], "spread": [0.0, 0.0, 0.0]}, "other_reactions": [{"equation": "MoO₂Br₂ → its products* (Mo–O parted)", "doubts": ["Some of these results are doubtful; see the notes after them."], "r²SCAN+rVV10": {"reaction_energy_eV": -5.55}, "notes_on_the_results": {"doubts": ["No barrier was found.", "At 400 °C its product mostly falls back.", "That nothing hinders its way from the gas is the learned potential's finding alone."]}}]}}, "comparison": {"about": "These are calculated steps on ideal slabs, and no forecast of whether or where a film grows, even where the methods agree. A rule that we built on such steps called 22 of 50 published cases of selective deposition rightly (44%), where always saying “no selectivity” gets 25. What follows comes from the same states as the rates above. The precursor's uptake is how often an empty site gains it for at least a second. Where the bound molecule stays that long, every collision is assumed to count, less any that a calculated saddle before that state turns back. Otherwise it's the collisions times the chance of its likeliest reaction that leaves its central atom there. It has a range where a product can fall back or carry that atom off, or where the whole molecule, if it ignored its neighbours, would fill most sites but leaves within a second, as the further step that uses that state up takes a second or no time. Where r²SCAN+rVV10 has a by-product leave within that second, its calculated exit is the further step, and gives no range. By our own criterion the inhibitor stays where a lone molecule takes the layer's form within 100 s at 100 Pa, and then can't return to the gas within a second. A form that loses an H to a metal, or an acidic one to a bare metallic nitride's N or a metal's adsorbed O (whose hop to the metal is assumed), stays instead unless it's over 0.2 eV uphill in free energy, with that H adsorbed or gone as H₂ at 0.1 Pa, and always where we lack the H's energy. The layer is then taken to be complete, unless heat removes one of its molecules, or takes one over the top of a scission on a metal (other than a β hydrogen's), within a second, which may only thin it, and the precursor then has no rate. Nor has it where a form that wouldn't last crosses such a top, or loses one of two fragments other than H, sooner than it returns to the gas. Otherwise, where no form stays the surface is taken to be clean, though a few molecules may still break there, and where only another form does, whose layer wasn't calculated, the precursor has no rate. A layer is full by our own cut-off on what a further molecule gains, and a missing molecule's site is as it was before the inhibitor came. Further bonds, cross-links and reactions of a molecule's leftover ligands are left out, and only a few sorts of loss were searched. A form that has given off a by-product is assumed not to return, though on a hydroxylated oxide it might, by taking a neighbouring OH's proton.", "the_inhibitor's_fate": {"Mo(110)": {"note": "These leave out a possible way of decomposing, which wasn't searched.", "r²SCAN+rVV10": ["thins or decomposes", "thins or decomposes", "thins or decomposes"], "rev-vdW-DF2": ["thins or decomposes", "thins or decomposes", "thins or decomposes"], "optB88-vdW": ["thins or decomposes", "thins or decomposes", "thins or decomposes"]}, "Si₃N₄": {"r²SCAN+rVV10": ["reacts too slowly to stay", "reacts too slowly to stay", "reacts too slowly to stay"], "rev-vdW-DF2": ["reacts too slowly to stay", "reacts too slowly to stay", "reacts too slowly to stay"], "optB88-vdW": ["reacts too slowly to stay", "reacts too slowly to stay", "reacts too slowly to stay"], "HSE06-D3(BJ)": ["reacts too slowly to stay", "reacts too slowly to stay", "reacts too slowly to stay"], "ωB97M-V": ["reacts too slowly to stay", "reacts too slowly to stay", "reacts too slowly to stay"]}}, "log10_of_the_precursor's_uptake_on_Mo(110)_over_that_on_Si₃N₄": {"without the inhibitor": {"r²SCAN+rVV10": [0.0, 0.0, 0.2], "rev-vdW-DF2": [0.0, 0.1, 0.3], "optB88-vdW": [0.0, 0.0, 0.1], "spread": [0.0, 0.1, 0.2]}}, "at_400_C": {"without the inhibitor": "By r²SCAN+rVV10, on Mo(110) the precursor binds by 5.7 eV and stays, and is assumed to be taken up at every collision, which is an upper limit, as any barrier on its way in is left out. On Mo(110) its bound state already has a bond far longer than in the gas, and so is partly reacted. On Si₃N₄ the precursor is taken up by reacting (N–H* + MoO₂Br₂ → N–MoO₂Br* + HBr (one of its paths)), at about 10^4 s⁻¹. Its calculated uptake is within tenfold on the two by all 3 methods. It's over 1 s⁻¹ on both by all 3 methods."}}, "run_times": {"about": "Measured hours of all the calculations that this pair draws on, most of which other records share. A card is a GPU.", "programs": ["dft", "dft", "PET-MAD-S 1.6.0", "simple-dftd3 1.7"], "r²SCAN+rVV10": {"core_hours": 1569.9, "card_hours": 0.01}, "rev-vdW-DF2": {"core_hours": 130.91}, "optB88-vdW": {"core_hours": 128.4}, "HSE06-D3(BJ)": {"core_hours": 5.5, "card_hours": 0.09}, "ωB97M-V": {"core_hours": 8.02, "card_hours": 0.11}, "searches, and other runs": {"core_hours": 403.57, "card_hours": 0.15}}}